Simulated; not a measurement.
{"formula": "Sc2FeRh9", "space_group": "P4/mmm", "property": "relaxed structure and formation energy", "method": {"name": "r²SCAN", "program": "dft", "known_error": "On magnetic metals in our tests, it missed measured formation enthalpies by 0.08 eV per atom and volumes by 2% on average. Its competing phases and elements may have used any of our builds. Put on one zero, their energies agreed within 0.13 meV per atom in nine of ten, but about one magnetic run in fifty ended in another state."}, "notes": ["A learned potential took the relaxation's first steps, and DFT finished it. No distortion of lower symmetry was looked for, except any that an order of spins or orbitals brings, so the crystal may be unstable against one.", "The hull is built from a list of measured and predicted phases of these elements, in the same method. Most of those were relaxed by a learned potential and then loosely by DFT, which in a few left the potential's cell as it was.", "In our tests the cohesive energies of 22 transition metals missed by 0.4 eV per atom on average, and a compound carries its elements' errors in proportion.", "The states at the Fermi level are averaged over about 0.1 eV.", "A label such as Rh1 counts that element's sites, in the structure's order.", "The formation energy is relative to hcp Sc (ferromagnetic in r²SCAN, unlike the real metal; the moments lower that metal by about 40 meV per Sc atom), ferromagnetic bcc Fe and fcc Rh.", "Our list of phases has no other structure of this formula, so none was compared.", "r²SCAN puts the magnetic metals Cr, Fe and Co too low in energy beside many of their compounds, so one that has been made can seem unstable, most of all where that element is among its competing phases. In our tests, the formation energies of CoSb, Co₂P, Zr₂Co, HfCo₂, FeGe, FeSi and Cr₃Si lay about 0.1 to 0.2 eV per atom above measured ones, but those of Pt's alloys with Cr or Fe (CrPt₃, FePt, FePt₃ and Fe₃Pt) lay about as far below.", "r²SCAN can give a metal moments that are too large, or that the real one lacks, and can choose the wrong order."], "structure": {"cell": {"a": 3.851, "c": 11.616}, "sites": [["Sc", "2g", 0, 0, 0.3309], ["Fe", "1a", 0, 0, 0], ["Rh", "1c", 0.5, 0.5, 0], ["Rh", "2e", 0, 0.5, 0.5], ["Rh", "2h", 0.5, 0.5, 0.3299], ["Rh", "4i", 0, 0.5, 0.1571]], "relaxed_in": "r²SCAN", "before_relaxation": {"source": "a calculated one from the Alexandria database", "space_group": "P4/mmm", "cell": {"a": 3.883, "c": 11.719}, "sites": [["Sc", "2g", 0, 0, 0.3311], ["Fe", "1a", 0, 0, 0], ["Rh", "1c", 0.5, 0.5, 0], ["Rh", "2e", 0, 0.5, 0.5], ["Rh", "2h", 0.5, 0.5, 0.3299], ["Rh", "4i", 0, 0.5, 0.157]]}}, "values": {"formation_energy_eV_per_atom": -0.458, "energy_above_hull_meV_per_atom": 25, "cohesive_energy_eV_per_atom": 5.6, "band_gap_eV": 0.0, "states_at_fermi_level_per_eV_per_atom": 0.84, "unenhanced_sommerfeld_coefficient_mJ_per_K2_per_mol_of_atoms": 1.97, "density_g_per_cm3": 10.33, "volume_Å3_per_atom": 14.36, "magnetic_order": "ferromagnetic", "kind_of_order_is_decided_in_this_method": true, "net_moment_μB_per_formula_unit": 4.28, "dimensions_of_bonding": 3, "is_polar": false, "nearest_neighbours_Å": {"Fe–Rh": 2.65, "Rh–Rh": 2.65, "Sc–Rh": 2.72}, "neighbours": {"Sc": "12 Rh (4 at 2.72, 4 at 2.75 and 4 at 2.79 Å) [cuboctahedron]", "Fe": "12 Rh (8 at 2.65 and 4 at 2.72 Å) [cuboctahedron]", "Rh1": "8 Rh at 2.65 Å and 4 Fe at 2.72 Å [cuboctahedron]", "Rh2": "8 Rh (4 at 2.72 and 4 at 2.76 Å) and 4 Sc at 2.75 Å [cuboctahedron]", "Rh3": "4 Sc at 2.72 Å and 8 Rh (4 at 2.76 and 4 at 2.78 Å) [cuboctahedron]", "Rh4": "2 Fe at 2.65 Å, 8 Rh (2 at 2.65, 4 at 2.72 and 2 at 2.78 Å) and 2 Sc at 2.79 Å [cuboctahedron]"}, "shortest_distances_of_other_pairs_Å": {"Sc–Fe": 3.84, "Sc–Sc": 3.85, "Fe–Fe": 3.85}, "lowest_mixture_of_other_formulas": [{"formula": "ScRh3", "space_group": "Pm-3m", "share_of_atoms": 0.5, "formation_energy_eV_per_atom": -0.646, "structure_is_from": "the Materials Project"}, {"formula": "ScRh7", "space_group": "Fm-3m", "share_of_atoms": 0.333, "formation_energy_eV_per_atom": -0.364, "structure_is_from": "Alexandria"}, {"formula": "FeRh", "space_group": "Pm-3m", "share_of_atoms": 0.167, "formation_energy_eV_per_atom": -0.235, "structure_is_from": "the Materials Project"}], "energy_above_that_mixture_meV_per_atom": 25}, "run_times": {"relaxation_and_ground_state": ["The learned potential PET-OMat, first guess at the structure, which DFT may not use (12 atoms): 16 s on 4 vCPUs (AMD EPYC).", "r²SCAN single point, 3 runs (12 atoms): from 15 s (50 k-points, spin-polarised) to 26 s (256 k-points, spin-polarised, light settings) on 4 vCPUs (AMD EPYC), summing to 57 s.", "r²SCAN single point, 9 runs (spin-polarised): from 15 s (24 atoms, 128 k-points, light settings) to 59 s (48 atoms, 64 k-points, light settings) on 16 vCPUs (AMD EPYC), summing to 4.0 min.", "r²SCAN relaxation, 2 runs (12 atoms, spin-polarised): 17 s (486 k-points, 4 steps) and 18 s (256 k-points, 5 steps) on 16 vCPUs (AMD EPYC).", "r²SCAN single point with band energies (12 atoms, 800 k-points, bands at 126 k-points, spin-polarised): 28 s on 16 vCPUs (AMD EPYC).", "Together these used 86 vCPU-minutes."]}}